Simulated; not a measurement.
{"formula": "Cr5Fe", "space_group": "Cmmm", "property": "plasma frequency and Fermi velocity", "method": {"name": "r²SCAN", "program": "The DFT code and BoltzTraP2 26.3.1", "known_error": "In our tests on 28 metals, its plasma frequencies missed the measured ones by 13% in the median and were mostly too high, most of all in the magnets Fe and FeSn, at 1.7 and 2.6 times the measured."}, "notes": ["BoltzTraP2 interpolated the bands from 432 irreducible k-points. The sums over the Fermi surface are at 300 K, without spin–orbit coupling. The plasma frequency is Drude's, unscreened. All electrons are taken to have one mean free path λ, which isn't calculated. Correlations that make electrons heavier are left out.", "These are the figures of the magnetic order that is given, and can change much with that order.", "The remaining notes are on the crystal's structure and ground state.", "r²SCAN puts the magnetic metals Cr, Fe and Co too low in energy beside many of their compounds, so one that has been made can seem unstable, most of all where that element is among its competing phases.", "A non-collinear magnetic order, of which none was calculated, may be lower.", "r²SCAN can give a metal moments that are too large, or that the real one lacks, and can choose the wrong order."], "values": {"plasma_frequency_eV": 2.35, "rms_fermi_velocity_1e5_m_per_s": 3.89, "resistivity_times_mean_free_path_1e-16_ohm_m2": 39.8, "lowest_plasma_frequency_eV": 2.21, "highest_plasma_frequency_eV": 2.46, "resistivity_times_mean_free_path_along_best_axis_1e-16_ohm_m2": 34.3, "resistivity_times_mean_free_path_along_worst_axis_1e-16_ohm_m2": 53.0, "spin_polarisation_of_current_percent": -4}, "structure": {"cell": {"a": 4.124, "b": 12.355, "c": 2.946}, "sites": [["Cr", "2a", 0, 0, 0], ["Cr", "4i", 0, 0.335, 0], ["Cr", "4j", 0, 0.1643, 0.5], ["Fe", "2c", 0.5, 0, 0.5]], "relaxed_in": "r²SCAN", "starting_structure": "a calculated one from the Alexandria database"}, "ground_state": {"method": "r²SCAN", "program": "dft", "energy_above_hull_meV_per_atom": 144, "magnetic_order": "ferrimagnetic"}, "notes_on_the_results": {"notes": ["The plasma frequency is 2.46 eV along c, 2.36 along a and 2.21 along b, with a root mean square of 2.35.", "The resistivity times λ is 34.3 × 10⁻¹⁶ Ω m² along c, 36.5 along a and 53.0 along b, with a harmonic mean of 39.8.", "The mean plasma frequency is 1.63 eV for the majority spin and 1.69 eV for the minority spin, which add in squares. In these sums the two spins have 0.12 and 0.06 states per eV and atom, with root-mean-square velocities of 3.32 and 4.82 × 10⁵ m/s. With one relaxation time, the current's spin polarisation is 4%, in favour of the minority spin."]}, "run_times": {"this_property": ["r²SCAN single point with band energies, 3 runs (6 atoms, 1,188 k-points, spin-polarised): from 14 s (bands at 170 k-points) to 23 s (bands at 432 k-points) on 16 vCPUs (Intel Xeon), summing to 54 s.", "BoltzTraP2, band interpolation and Boltzmann transport, 2 runs (6 atoms): 6 s (11 bands, 170 irreducible k-points) and 6 s (12 bands, 432 irreducible k-points) on 4 vCPUs (AMD EPYC).", "Together these used 15 vCPU-minutes."]}}